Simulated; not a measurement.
{"material": "amorphous Si₀.₆Mg₀.₄O₀.₉₇N₀.₄₂ on GaN", "family": "amorphous insulators on GaN and silicon carbide", "design": {"channel": "GaN", "host": "Si", "guest": "Mg", "share": 0.4, "nitrogen": 0.3}, "what": "one periodic stack of amorphous Si₀.₆Mg₀.₄O₀.₉₇N₀.₄₂ and GaN(0001), with two interfaces", "formula": "Ga120Mg23H18N146O61Si34", "method": "Quenched from the melt with the learned potential PET-MAD, and partly relaxed in r²SCAN with the channel's inner planes held. The barriers use this stack's line-up, HSE06 edges for the channel, and dielectric-dependent PBE0 edges for the vibrating glass. The channel is two mirrored halves, whose backs are capped with hydrogen and face each other across a gap.", "check_against_measurements": {"summary": "Barriers for holes were compared with 18 photoemission values from three groups, mostly of simple oxides on GaN. A change of insulator within one group's values was 0.63 eV off, against 1.03 eV for predicting no change, but among the metal oxides alone it was hardly better than predicting no change. Barriers for electrons failed the same check (1.6 eV off, no better than no change), and oxynitrides, the interface's own dipole and the other properties are unchecked.", "properties": {"barrier for holes": {"bar": "missed, with an error in a change of 0.63 eV, where 0.5 was allowed and predicting no change gives 1.03", "least_change_taken_as_resolved": "0.65 eV"}}, "failed": {"barrier for electrons": "an error in a change of 1.63 eV, against a bar of 0.50 and 1.60 for predicting no change"}}, "known_limit": "Against 12 measured cases on GaN and SiC, ten of this method's conduction edges were within about 0.8 eV, as often high as low. MgO's was about 3 eV too low, and that of an oxide of Al and Ti 1.5 eV too high. So a change in the barrier for electrons between insulators was no better than predicting none.", "caveats": ["By our own rule, a cell is partly crystallised if its cations' strongest Bragg peak is over half a perfect crystal's. Glassy ones have 0.15 to 0.4 of it, and some lie between.", "The hybrid's gaps of these glasses can miss those of real films by about 2 eV either way. Silica's is 9.9 eV against a measured 8.9 (Afanas'ev and Stesmans, 2000), and MgO's barriers on GaN are 2.3 eV for holes and 0.1 for electrons, against a measured 1.2 and 2.8 (Supardan and colleagues, 2019)."], "against_photoemission": "This very pair wasn't compared. In the check's SiO₂ on GaN, the barrier for holes is within 0.1 eV of the median of 2 series of measurements (whose values span 1.2 eV). Nitrogen moves the valence edge, and this design may miss by another amount.", "quench_ps": 13.8, "partly_crystallised": false, "strongest_bragg_peak_of_the_cations": 0.159, "barriers_ev": {"electrons": 2.494, "holes": 0.553}, "r2scan_gap_at_one_k_point_ev": 1.03, "largest_force_left_ev_angstrom": 0.094, "structure_from_learned_potential": {"lattice_angstrom": [[9.567, 5.524, 0.0], [-9.567, 5.524, 0.0], [0.0, 0.0, 47.659]], "sites_fractional": [["Ga", 0.0016, 0.5015, 0.5908], ["Ga", 0.1717, 0.8339, 0.5886], ["Ga", 0.0036, 0.0027, 0.5883], ["Ga", 0.1614, 0.3363, 0.5936], ["Ga", 0.3403, 0.6702, 0.5861], ["Ga", 0.3368, 0.1784, 0.5904], ["Ga", 0.5, 0.5054, 0.5846], ["Ga", 0.6719, 0.8383, 0.5863], ["Ga", 0.5031, 0.0057, 0.586], ["Ga", 0.6636, 0.3437, 0.5908], ["Ga", 0.8361, 0.6692, 0.5876], ["Ga", 0.8364, 0.1718, 0.5822], ["N", 0.1672, 0.665, 0.5751], ["N", 0.3331, 0.0086, 0.5758], ["N", 0.1677, 0.1723, 0.5772], ["N", 0.3274, 0.4962, 0.575], ["N", 0.5077, 0.8416, 0.5725], ["N", 0.4991, 0.3367, 0.5742], ["N", 0.6696, 0.6681, 0.5731], ["N", 0.839, 0.0064, 0.5744], ["N", 0.6703, 0.1776, 0.5764], ["N", 0.8357, 0.5011, 0.5766], ["N", 0.0064, 0.8374, 0.575], ["N", 0.0014, 0.3389, 0.575], ["Ga", 0.1661, 0.6661, 0.5343], ["Ga", 0.332, 0.0013, 0.5345], ["Ga", 0.1675, 0.1683, 0.5354], ["Ga", 0.3313, 0.4985, 0.534], ["Ga", 0.5008, 0.834, 0.5328], ["Ga", 0.4995, 0.3328, 0.5337], ["Ga", 0.6674, 0.6666, 0.533], ["Ga", 0.8341, 0.9995, 0.533], ["Ga", 0.666, 0.1685, 0.5337], ["Ga", 0.8339, 0.4997, 0.5349], ["Ga", 0.0014, 0.8339, 0.5341], ["Ga", 0.0029, 0.3364, 0.5339], ["N", 0.0, 0.5, 0.5208], ["N", 0.1667, 0.8333, 0.5208], ["N", 0.0, 0.0, 0.5208], ["N", 0.1667, 0.3333, 0.5208], ["N", 0.3333, 0.6667, 0.5208], ["N", 0.3333, 0.1667, 0.5208], ["N", 0.5, 0.5, 0.5208], ["N", 0.6667, 0.8333, 0.5208], ["N", 0.5, 0.0, 0.5208], ["N", 0.6667, 0.3333, 0.5208], ["N", 0.8333, 0.6667, 0.5208], ["N", 0.8333, 0.1667, 0.5208], ["Ga", 0.0, 0.5, 0.4797], ["Ga", 0.1667, 0.8333, 0.4797], ["Ga", 0.0, 0.0, 0.4797], ["Ga", 0.1667, 0.3333, 0.4797], ["Ga", 0.3333, 0.6667, 0.4797], ["Ga", 0.3333, 0.1667, 0.4797], ["Ga", 0.5, 0.5, 0.4797], ["Ga", 0.6667, 0.8333, 0.4797], ["Ga", 0.5, 0.0, 0.4797], ["Ga", 0.6667, 0.3333, 0.4797], ["Ga", 0.8333, 0.6667, 0.4797], ["Ga", 0.8333, 0.1667, 0.4797], ["N", 0.1667, 0.6667, 0.4663], ["N", 0.3333, 1.0, 0.4663], ["N", 0.1667, 0.1667, 0.4663], ["N", 0.3333, 0.5, 0.4663], ["N", 0.5, 0.8333, 0.4663], ["N", 0.5, 0.3333, 0.4663], ["N", 0.6667, 0.6667, 0.4663], ["N", 0.8333, 1.0, 0.4663], ["N", 0.6667, 0.1667, 0.4663], ["N", 0.8333, 0.5, 0.4663], ["N", 0.0, 0.8333, 0.4663], ["N", 1.0, 0.3333, 0.4663], ["Ga", 0.1667, 0.6667, 0.4252], ["Ga", 0.3333, 1.0, 0.4252], ["Ga", 0.1667, 0.1667, 0.4252], ["Ga", 0.3333, 0.5, 0.4252], ["Ga", 0.5, 0.8333, 0.4252], ["Ga", 0.5, 0.3333, 0.4252], ["Ga", 0.6667, 0.6667, 0.4252], ["Ga", 0.8333, 1.0, 0.4252], ["Ga", 0.6667, 0.1667, 0.4252], ["Ga", 0.8333, 0.5, 0.4252], ["Ga", 0.0, 0.8333, 0.4252], ["Ga", 1.0, 0.3333, 0.4252], ["N", 0.0, 0.5, 0.4118], ["N", 0.1667, 0.8333, 0.4118], ["N", 0.0, 0.0, 0.4118], ["N", 0.1667, 0.3333, 0.4118], ["N", 0.3333, 0.6667, 0.4118], ["N", 0.3333, 0.1667, 0.4118], ["N", 0.5, 0.5, 0.4118], ["N", 0.6667, 0.8333, 0.4118], ["N", 0.5, 0.0, 0.4118], ["N", 0.6667, 0.3333, 0.4118], ["N", 0.8333, 0.6667, 0.4118], ["N", 0.8333, 0.1667, 0.4118], ["Ga", 0.0, 0.5, 0.3707], ["Ga", 0.1667, 0.8333, 0.3707], ["Ga", 0.0, 0.0, 0.3707], ["Ga", 0.1667, 0.3333, 0.3707], ["Ga", 0.3333, 0.6667, 0.3707], ["Ga", 0.3333, 0.1667, 0.3707], ["Ga", 0.5, 0.5, 0.3707], ["Ga", 0.6667, 0.8333, 0.3707], ["Ga", 0.5, 0.0, 0.3707], ["Ga", 0.6667, 0.3333, 0.3707], ["Ga", 0.8333, 0.6667, 0.3707], ["Ga", 0.8333, 0.1667, 0.3707], ["N", 0.1667, 0.6667, 0.3573], ["N", 0.3333, 1.0, 0.3573], ["N", 0.1667, 0.1667, 0.3573], ["N", 0.3333, 0.5, 0.3573], ["N", 0.5, 0.8333, 0.3573], ["N", 0.5, 0.3333, 0.3573], ["N", 0.6667, 0.6667, 0.3573], ["N", 0.8333, 1.0, 0.3573], ["N", 0.6667, 0.1667, 0.3573], ["N", 0.8333, 0.5, 0.3573], ["N", 0.0, 0.8333, 0.3573], ["N", 1.0, 0.3333, 0.3573], ["H", 0.3333, 1.0, 0.3359], ["H", 0.1667, 0.1667, 0.3359], ["H", 0.3333, 0.5, 0.3359], ["H", 0.5, 0.8333, 0.3359], ["H", 0.6667, 0.6667, 0.3359], ["H", 0.6667, 0.1667, 0.3359], ["H", 0.8333, 0.5, 0.3359], ["H", 0.0, 0.8333, 0.3359], ["H", 1.0, 0.3333, 0.3359], ["Ga", 0.9932, 0.4929, 0.9996], ["Ga", 0.1618, 0.8234, 0.0001], ["Ga", 0.9995, 0.9998, 0.0013], ["Ga", 0.1624, 0.3356, 0.0029], ["Ga", 0.34, 0.6665, 0.9985], ["Ga", 0.3272, 0.1683, 0.002], ["Ga", 0.4995, 0.5005, 0.9995], ["Ga", 0.669, 0.8355, 0.0018], ["Ga", 0.5011, 0.999, 0.0042], ["Ga", 0.6571, 0.3278, 0.9983], ["Ga", 0.831, 0.6659, 0.9968], ["Ga", 0.8333, 0.1686, 0.9993], ["N", 0.1671, 0.659, 0.0122], ["N", 0.3287, 0.9979, 0.013], ["N", 0.1619, 0.1676, 0.0146], ["N", 0.335, 0.5012, 0.0137], ["N", 0.4998, 0.8303, 0.015], ["N", 0.4953, 0.3334, 0.0135], ["N", 0.667, 0.6667, 0.0129], ["N", 0.8347, 0.0016, 0.0138], ["N", 0.6656, 0.1684, 0.0139], ["N", 0.8271, 0.497, 0.0117], ["N", 0.9987, 0.831, 0.0127], ["N", 0.9963, 0.3335, 0.0151], ["Ga", 0.167, 0.6648, 0.0539], ["Ga", 0.332, 0.9994, 0.0546], ["Ga", 0.1658, 0.1667, 0.0553], ["Ga", 0.3345, 0.5011, 0.0545], ["Ga", 0.4996, 0.8318, 0.0554], ["Ga", 0.5002, 0.334, 0.0544], ["Ga", 0.6673, 0.6665, 0.0541], ["Ga", 0.8337, 0.0009, 0.0547], ["Ga", 0.6678, 0.1683, 0.0547], ["Ga", 0.8323, 0.4997, 0.0534], ["Ga", 0.9993, 0.8323, 0.0541], ["Ga", 0.999, 0.3335, 0.0551], ["N", 0.0, 0.5, 0.0679], ["N", 0.1667, 0.8333, 0.0679], ["N", 0.0, 0.0, 0.0679], ["N", 0.1667, 0.3333, 0.0679], ["N", 0.3333, 0.6667, 0.0679], ["N", 0.3333, 0.1667, 0.0679], ["N", 0.5, 0.5, 0.0679], ["N", 0.6667, 0.8333, 0.0679], ["N", 0.5, 0.0, 0.0679], ["N", 0.6667, 0.3333, 0.0679], ["N", 0.8333, 0.6667, 0.0679], ["N", 0.8333, 0.1667, 0.0679], ["Ga", 0.0, 0.5, 0.109], ["Ga", 0.1667, 0.8333, 0.109], ["Ga", 0.0, 0.0, 0.109], ["Ga", 0.1667, 0.3333, 0.109], ["Ga", 0.3333, 0.6667, 0.109], ["Ga", 0.3333, 0.1667, 0.109], ["Ga", 0.5, 0.5, 0.109], ["Ga", 0.6667, 0.8333, 0.109], ["Ga", 0.5, 0.0, 0.109], ["Ga", 0.6667, 0.3333, 0.109], ["Ga", 0.8333, 0.6667, 0.109], ["Ga", 0.8333, 0.1667, 0.109], ["N", 0.1667, 0.6667, 0.1224], ["N", 0.3333, 1.0, 0.1224], ["N", 0.1667, 0.1667, 0.1224], ["N", 0.3333, 0.5, 0.1224], ["N", 0.5, 0.8333, 0.1224], ["N", 0.5, 0.3333, 0.1224], ["N", 0.6667, 0.6667, 0.1224], ["N", 0.8333, 1.0, 0.1224], ["N", 0.6667, 0.1667, 0.1224], ["N", 0.8333, 0.5, 0.1224], ["N", 0.0, 0.8333, 0.1224], ["N", 1.0, 0.3333, 0.1224], ["Ga", 0.1667, 0.6667, 0.1635], ["Ga", 0.3333, 1.0, 0.1635], ["Ga", 0.1667, 0.1667, 0.1635], ["Ga", 0.3333, 0.5, 0.1635], ["Ga", 0.5, 0.8333, 0.1635], ["Ga", 0.5, 0.3333, 0.1635], ["Ga", 0.6667, 0.6667, 0.1635], ["Ga", 0.8333, 1.0, 0.1635], ["Ga", 0.6667, 0.1667, 0.1635], ["Ga", 0.8333, 0.5, 0.1635], ["Ga", 0.0, 0.8333, 0.1635], ["Ga", 1.0, 0.3333, 0.1635], ["N", 0.0, 0.5, 0.1769], ["N", 0.1667, 0.8333, 0.1769], ["N", 0.0, 0.0, 0.1769], ["N", 0.1667, 0.3333, 0.1769], ["N", 0.3333, 0.6667, 0.1769], ["N", 0.3333, 0.1667, 0.1769], ["N", 0.5, 0.5, 0.1769], ["N", 0.6667, 0.8333, 0.1769], ["N", 0.5, 0.0, 0.1769], ["N", 0.6667, 0.3333, 0.1769], ["N", 0.8333, 0.6667, 0.1769], ["N", 0.8333, 0.1667, 0.1769], ["Ga", 0.0, 0.5, 0.218], ["Ga", 0.1667, 0.8333, 0.218], ["Ga", 0.0, 0.0, 0.218], ["Ga", 0.1667, 0.3333, 0.218], ["Ga", 0.3333, 0.6667, 0.218], ["Ga", 0.3333, 0.1667, 0.218], ["Ga", 0.5, 0.5, 0.218], ["Ga", 0.6667, 0.8333, 0.218], ["Ga", 0.5, 0.0, 0.218], ["Ga", 0.6667, 0.3333, 0.218], ["Ga", 0.8333, 0.6667, 0.218], ["Ga", 0.8333, 0.1667, 0.218], ["N", 0.1667, 0.6667, 0.2314], ["N", 0.3333, 1.0, 0.2314], ["N", 0.1667, 0.1667, 0.2314], ["N", 0.3333, 0.5, 0.2314], ["N", 0.5, 0.8333, 0.2314], ["N", 0.5, 0.3333, 0.2314], ["N", 0.6667, 0.6667, 0.2314], ["N", 0.8333, 1.0, 0.2314], ["N", 0.6667, 0.1667, 0.2314], ["N", 0.8333, 0.5, 0.2314], ["N", 0.0, 0.8333, 0.2314], ["N", 1.0, 0.3333, 0.2314], ["H", 0.3333, 1.0, 0.2528], ["H", 0.1667, 0.1667, 0.2528], ["H", 0.3333, 0.5, 0.2528], ["H", 0.5, 0.8333, 0.2528], ["H", 0.6667, 0.6667, 0.2528], ["H", 0.6667, 0.1667, 0.2528], ["H", 0.8333, 0.5, 0.2528], ["H", 0.0, 0.8333, 0.2528], ["H", 1.0, 0.3333, 0.2528], ["Mg", 0.6921, 0.5814, 0.9298], ["O", 0.7529, 0.8808, 0.7268], ["O", 0.4963, 0.5257, 0.6257], ["Si", 0.0597, 0.0947, 0.8039], ["O", 0.009, 0.0883, 0.7381], ["N", 0.763, 0.3116, 0.9195], ["O", 0.3114, 0.7025, 0.8617], ["Si", 0.1797, 0.4924, 0.7096], ["Mg", 0.0723, 0.8286, 0.8141], ["Si", 0.1476, 0.0798, 0.9424], ["O", 0.9806, 0.195, 0.7998], ["Si", 0.3509, 0.4257, 0.8403], ["O", 0.6172, 0.3765, 0.7282], ["Si", 0.1997, 0.7426, 0.8736], ["N", 0.4616, 0.6991, 0.7627], ["N", 0.3114, 0.1566, 0.8764], ["O", 0.8672, 0.9984, 0.9025], ["Mg", 0.8716, 0.3258, 0.8848], ["Mg", 0.3577, 0.9638, 0.795], ["Mg", 0.7761, 0.4288, 0.7528], ["Si", 0.5194, 0.8512, 0.6811], ["O", 0.2821, 0.1375, 0.9637], ["O", 0.0032, 0.0086, 0.9607], ["N", 0.6445, 0.2477, 0.6828], ["Mg", 0.3554, 0.3287, 0.8993], ["Si", 0.8982, 0.702, 0.688], ["N", 0.8842, 0.1982, 0.8546], ["O", 0.4643, 0.5779, 0.8528], ["O", 0.2978, 0.2449, 0.7253], ["O", 0.6675, 0.8721, 0.9631], ["O", 0.3472, 0.2429, 0.6297], ["Si", 0.7481, 0.7338, 0.734], ["Si", 0.2716, 0.1331, 0.8424], ["Mg", 0.8437, 0.0215, 0.9424], ["Si", 0.1416, 0.2103, 0.7199], ["Si", 0.1171, 0.6781, 0.7536], ["O", 0.1805, 0.7991, 0.7766], ["O", 0.7903, 0.2677, 0.7642], ["N", 0.3964, 0.7087, 0.6236], ["Si", 0.9275, 0.5488, 0.8334], ["N", 0.6545, 0.9859, 0.7665], ["O", 0.855, 0.8139, 0.6717], ["N", 0.2126, 0.6462, 0.7303], ["Mg", 0.0013, 0.7791, 0.9352], ["Si", 0.8465, 0.828, 0.6373], ["N", 0.5053, 0.8578, 0.7162], ["Mg", 0.1422, 0.1616, 0.649], ["Si", 0.3389, 0.3127, 0.7963], ["Mg", 0.7856, 0.7474, 0.8015], ["O", 0.6233, 0.1646, 0.866], ["O", 0.2606, 0.9977, 0.8258], ["O", 0.2127, 0.8064, 0.6261], ["N", 0.6936, 0.8143, 0.6247], ["Mg", 0.437, 0.2356, 0.7474], ["Si", 0.532, 0.6908, 0.636], ["Mg", 0.3314, 0.9915, 0.9515], ["Si", 0.0257, 0.3707, 0.6504], ["O", 0.1562, 0.2073, 0.9222], ["Mg", 0.005, 0.1264, 0.8749], ["N", 0.7205, 0.1533, 0.814], ["N", 0.359, 0.5568, 0.7105], ["O", 0.5659, 0.3842, 0.9084], ["N", 0.1609, 0.9688, 0.9207], ["N", 0.4554, 0.1097, 0.9182], ["N", 0.3967, 0.2995, 0.8304], ["Si", 0.6397, 0.3861, 0.6939], ["Mg", 0.9341, 0.215, 0.7493], ["Si", 0.4455, 0.5898, 0.9391], ["O", 0.5982, 0.305, 0.9614], ["N", 0.3106, 0.476, 0.9183], ["O", 0.0505, 0.7431, 0.6804], ["O", 0.4841, 0.969, 0.9656], ["N", 0.0952, 0.3386, 0.7242], ["Si", 0.3726, 0.8445, 0.6345], ["N", 0.2071, 0.1626, 0.7857], ["Mg", 0.1627, 0.6384, 0.9425], ["N", 0.1087, 0.3078, 0.6312], ["O", 0.1673, 0.3651, 0.9653], ["Si", 0.5957, 0.2699, 0.9283], ["Si", 0.9457, 0.6215, 0.8837], ["O", 0.6239, 0.376, 0.6267], ["Mg", 0.9375, 0.9699, 0.7048], ["O", 0.4517, 0.8621, 0.8063], ["N", 0.8337, 0.4737, 0.8638], ["O", 0.9834, 0.4796, 0.9596], ["Si", 0.5238, 0.8618, 0.9505], ["Si", 0.6632, 0.9636, 0.7317], ["Mg", 0.3145, 0.5547, 0.8811], ["O", 0.7853, 0.539, 0.6875], ["O", 0.8825, 0.2478, 0.6655], ["O", 0.8947, 0.7672, 0.7195], ["O", 0.3066, 0.909, 0.882], ["O", 0.9625, 0.9245, 0.8018], ["O", 0.9586, 0.4294, 0.8179], ["O", 0.3716, 0.8308, 0.6685], ["Si", 0.302, 0.0401, 0.8992], ["Si", 0.7027, 0.0973, 0.8485], ["O", 0.8782, 0.6288, 0.8115], ["Si", 0.5509, 0.8297, 0.7857], ["O", 0.4863, 0.9963, 0.6238], ["O", 0.8646, 0.6781, 0.9027], ["O", 0.2327, 0.3659, 0.8651], ["O", 0.3053, 0.4379, 0.8079], ["Mg", 0.5169, 0.0035, 0.8912], ["N", 0.0962, 0.6486, 0.9016], ["O", 0.506, 0.5174, 0.9605], ["O", 0.4694, 0.3805, 0.7751], ["O", 0.8629, 0.7, 0.6252], ["O", 0.7228, 0.6708, 0.7645], ["O", 0.0948, 0.1333, 0.6878], ["O", 0.1657, 0.8016, 0.9614], ["N", 0.5135, 0.4278, 0.6763], ["O", 0.578, 0.6706, 0.917], ["O", 0.5094, 0.1266, 0.7742], ["O", 0.1053, 0.1092, 0.839], ["Mg", 0.6155, 0.3371, 0.8697], ["O", 0.0177, 0.3453, 0.9184], ["O", 0.0036, 0.4853, 0.6305], ["O", 0.5538, 0.8985, 0.9177], ["Si", 0.1588, 0.3527, 0.9325], ["O", 0.9578, 0.5791, 0.7509], ["O", 0.6335, 0.7859, 0.8082], ["O", 0.9839, 0.9804, 0.6278], ["O", 0.6493, 0.9986, 0.6702], ["Mg", 0.5086, 0.5483, 0.7581], ["Si", 0.8861, 0.3247, 0.9427], ["Si", 0.7304, 0.1639, 0.6825], ["N", 0.3844, 0.6919, 0.9565], ["O", 0.7608, 0.1133, 0.7154], ["Mg", 0.1123, 0.6558, 0.656], ["Mg", 0.4876, 0.7631, 0.8384], ["Si", 0.4952, 0.3819, 0.6412], ["Si", 0.9016, 0.2576, 0.8203], ["Si", 0.4953, 0.5631, 0.6921], ["O", 0.1206, 0.4929, 0.6765], ["N", 0.5371, 0.7063, 0.6712], ["O", 0.6227, 0.9354, 0.8608], ["N", 0.0591, 0.704, 0.8512], ["Mg", 0.6793, 0.8527, 0.8959], ["N", 0.8454, 0.1832, 0.9611], ["Si", 0.3905, 0.6997, 0.7323], ["O", 0.8351, 0.6776, 0.9589], ["O", 0.6095, 0.6134, 0.718], ["Si", 0.6603, 0.1355, 0.7801]]}, "structure_after_r2scan": {"lattice_angstrom": [[9.567, 5.524, 0.0], [-9.567, 5.524, 0.0], [0.0, 0.0, 47.659]], "sites_fractional": [["Ga", 0.0018, 0.4999, 0.5907], ["Ga", 0.1724, 0.8325, 0.5891], ["Ga", 0.0043, 0.0016, 0.5888], ["Ga", 0.162, 0.3351, 0.5938], ["Ga", 0.3411, 0.669, 0.5866], ["Ga", 0.3372, 0.1774, 0.5907], ["Ga", 0.5007, 0.504, 0.5851], ["Ga", 0.6727, 0.8371, 0.587], ["Ga", 0.5032, 0.0041, 0.5866], ["Ga", 0.6642, 0.3425, 0.5909], ["Ga", 0.8366, 0.6683, 0.5882], ["Ga", 0.8376, 0.1711, 0.5833], ["N", 0.1682, 0.6643, 0.5752], ["N", 0.3334, 0.0074, 0.576], ["N", 0.168, 0.1712, 0.5772], ["N", 0.3289, 0.4957, 0.575], ["N", 0.509, 0.8411, 0.5727], ["N", 0.4994, 0.3357, 0.5742], ["N", 0.6703, 0.6669, 0.5734], ["N", 0.8396, 0.0053, 0.5746], ["N", 0.6707, 0.1762, 0.5766], ["N", 0.8362, 0.5006, 0.5765], ["N", 0.0073, 0.8365, 0.5752], ["N", 0.0022, 0.3378, 0.575], ["Ga", 0.1663, 0.666, 0.5345], ["Ga", 0.332, 0.0012, 0.5347], ["Ga", 0.1675, 0.1682, 0.5356], ["Ga", 0.3314, 0.4985, 0.5343], ["Ga", 0.5011, 0.834, 0.5332], ["Ga", 0.4994, 0.3328, 0.5339], ["Ga", 0.6674, 0.6664, 0.5333], ["Ga", 0.8341, 0.9995, 0.5334], ["Ga", 0.6662, 0.1684, 0.5342], ["Ga", 0.8339, 0.4999, 0.5351], ["Ga", 0.0015, 0.8338, 0.5344], ["Ga", 0.0027, 0.3361, 0.5341], ["N", 0.0, 0.5, 0.5208], ["N", 0.1667, 0.8333, 0.5208], ["N", 0.0, 0.0, 0.5208], ["N", 0.1667, 0.3333, 0.5208], ["N", 0.3333, 0.6667, 0.5208], ["N", 0.3333, 0.1667, 0.5208], ["N", 0.5, 0.5, 0.5208], ["N", 0.6667, 0.8333, 0.5208], ["N", 0.5, 0.0, 0.5208], ["N", 0.6667, 0.3333, 0.5208], ["N", 0.8333, 0.6667, 0.5208], ["N", 0.8333, 0.1667, 0.5208], ["Ga", 0.0, 0.5, 0.4797], ["Ga", 0.1667, 0.8333, 0.4797], ["Ga", 0.0, 0.0, 0.4797], ["Ga", 0.1667, 0.3333, 0.4797], ["Ga", 0.3333, 0.6667, 0.4797], ["Ga", 0.3333, 0.1667, 0.4797], ["Ga", 0.5, 0.5, 0.4797], ["Ga", 0.6667, 0.8333, 0.4797], ["Ga", 0.5, 0.0, 0.4797], ["Ga", 0.6667, 0.3333, 0.4797], ["Ga", 0.8333, 0.6667, 0.4797], ["Ga", 0.8333, 0.1667, 0.4797], ["N", 0.1667, 0.6667, 0.4663], ["N", 0.3333, 1.0, 0.4663], ["N", 0.1667, 0.1667, 0.4663], ["N", 0.3333, 0.5, 0.4663], ["N", 0.5, 0.8333, 0.4663], ["N", 0.5, 0.3333, 0.4663], ["N", 0.6667, 0.6667, 0.4663], ["N", 0.8333, 1.0, 0.4663], ["N", 0.6667, 0.1667, 0.4663], ["N", 0.8333, 0.5, 0.4663], ["N", 0.0, 0.8333, 0.4663], ["N", 1.0, 0.3333, 0.4663], ["Ga", 0.1667, 0.6667, 0.4252], ["Ga", 0.3333, 1.0, 0.4252], ["Ga", 0.1667, 0.1667, 0.4252], ["Ga", 0.3333, 0.5, 0.4252], ["Ga", 0.5, 0.8333, 0.4252], ["Ga", 0.5, 0.3333, 0.4252], ["Ga", 0.6667, 0.6667, 0.4252], ["Ga", 0.8333, 1.0, 0.4252], ["Ga", 0.6667, 0.1667, 0.4252], ["Ga", 0.8333, 0.5, 0.4252], ["Ga", 0.0, 0.8333, 0.4252], ["Ga", 1.0, 0.3333, 0.4252], ["N", 0.0, 0.5, 0.4118], ["N", 0.1667, 0.8333, 0.4118], ["N", 0.0, 0.0, 0.4118], ["N", 0.1667, 0.3333, 0.4118], ["N", 0.3333, 0.6667, 0.4118], ["N", 0.3333, 0.1667, 0.4118], ["N", 0.5, 0.5, 0.4118], ["N", 0.6667, 0.8333, 0.4118], ["N", 0.5, 0.0, 0.4118], ["N", 0.6667, 0.3333, 0.4118], ["N", 0.8333, 0.6667, 0.4118], ["N", 0.8333, 0.1667, 0.4118], ["Ga", 0.0, 0.5, 0.3707], ["Ga", 0.1667, 0.8333, 0.3707], ["Ga", 0.0, 0.0, 0.3707], ["Ga", 0.1667, 0.3333, 0.3707], ["Ga", 0.3333, 0.6667, 0.3707], ["Ga", 0.3333, 0.1667, 0.3707], ["Ga", 0.5, 0.5, 0.3707], ["Ga", 0.6667, 0.8333, 0.3707], ["Ga", 0.5, 0.0, 0.3707], ["Ga", 0.6667, 0.3333, 0.3707], ["Ga", 0.8333, 0.6667, 0.3707], ["Ga", 0.8333, 0.1667, 0.3707], ["N", 0.1667, 0.6667, 0.3573], ["N", 0.3333, 1.0, 0.3573], ["N", 0.1667, 0.1667, 0.3573], ["N", 0.3333, 0.5, 0.3573], ["N", 0.5, 0.8333, 0.3573], ["N", 0.5, 0.3333, 0.3573], ["N", 0.6667, 0.6667, 0.3573], ["N", 0.8333, 1.0, 0.3573], ["N", 0.6667, 0.1667, 0.3573], ["N", 0.8333, 0.5, 0.3573], ["N", 0.0, 0.8333, 0.3573], ["N", 1.0, 0.3333, 0.3573], ["H", 0.3333, 1.0, 0.3359], ["H", 0.1667, 0.1667, 0.3359], ["H", 0.3333, 0.5, 0.3359], ["H", 0.5, 0.8333, 0.3359], ["H", 0.6667, 0.6667, 0.3359], ["H", 0.6667, 0.1667, 0.3359], ["H", 0.8333, 0.5, 0.3359], ["H", 0.0, 0.8333, 0.3359], ["H", 1.0, 0.3333, 0.3359], ["Ga", 0.9929, 0.4906, 0.9998], ["Ga", 0.1613, 0.8209, 0.0001], ["Ga", 0.9994, 0.9982, 0.001], ["Ga", 0.1615, 0.3324, 0.0032], ["Ga", 0.3395, 0.6652, 0.999], ["Ga", 0.3268, 0.1666, 0.0016], ["Ga", 0.4998, 0.4988, 1.0], ["Ga", 0.6687, 0.8335, 0.002], ["Ga", 0.5014, 0.9974, 0.0041], ["Ga", 0.6561, 0.3254, 0.9981], ["Ga", 0.8307, 0.6635, 0.9963], ["Ga", 0.8329, 0.1666, 0.9993], ["N", 0.1665, 0.6569, 0.0127], ["N", 0.329, 0.9964, 0.0129], ["N", 0.1618, 0.165, 0.0148], ["N", 0.3344, 0.4992, 0.0137], ["N", 0.4998, 0.8289, 0.0152], ["N", 0.4947, 0.3313, 0.0136], ["N", 0.6677, 0.6653, 0.013], ["N", 0.8346, 0.9996, 0.0139], ["N", 0.6652, 0.1668, 0.014], ["N", 0.8265, 0.4948, 0.0116], ["N", 0.9983, 0.8291, 0.0126], ["N", 0.996, 0.3315, 0.0153], ["Ga", 0.1668, 0.6645, 0.054], ["Ga", 0.3321, 0.9993, 0.0544], ["Ga", 0.1657, 0.1663, 0.0552], ["Ga", 0.3343, 0.5008, 0.0545], ["Ga", 0.4997, 0.8318, 0.0554], ["Ga", 0.5, 0.3336, 0.0544], ["Ga", 0.6676, 0.6664, 0.054], ["Ga", 0.8339, 0.0008, 0.0546], ["Ga", 0.6677, 0.1682, 0.0545], ["Ga", 0.832, 0.4994, 0.0532], ["Ga", 0.999, 0.8321, 0.0538], ["Ga", 0.9989, 0.3333, 0.0551], ["N", 0.0, 0.5, 0.0679], ["N", 0.1667, 0.8333, 0.0679], ["N", 0.0, 0.0, 0.0679], ["N", 0.1667, 0.3333, 0.0679], ["N", 0.3333, 0.6667, 0.0679], ["N", 0.3333, 0.1667, 0.0679], ["N", 0.5, 0.5, 0.0679], ["N", 0.6667, 0.8333, 0.0679], ["N", 0.5, 0.0, 0.0679], ["N", 0.6667, 0.3333, 0.0679], ["N", 0.8333, 0.6667, 0.0679], ["N", 0.8333, 0.1667, 0.0679], ["Ga", 0.0, 0.5, 0.109], ["Ga", 0.1667, 0.8333, 0.109], ["Ga", 0.0, 0.0, 0.109], ["Ga", 0.1667, 0.3333, 0.109], ["Ga", 0.3333, 0.6667, 0.109], ["Ga", 0.3333, 0.1667, 0.109], ["Ga", 0.5, 0.5, 0.109], ["Ga", 0.6667, 0.8333, 0.109], ["Ga", 0.5, 0.0, 0.109], ["Ga", 0.6667, 0.3333, 0.109], ["Ga", 0.8333, 0.6667, 0.109], ["Ga", 0.8333, 0.1667, 0.109], ["N", 0.1667, 0.6667, 0.1224], ["N", 0.3333, 1.0, 0.1224], ["N", 0.1667, 0.1667, 0.1224], ["N", 0.3333, 0.5, 0.1224], ["N", 0.5, 0.8333, 0.1224], ["N", 0.5, 0.3333, 0.1224], ["N", 0.6667, 0.6667, 0.1224], ["N", 0.8333, 1.0, 0.1224], ["N", 0.6667, 0.1667, 0.1224], ["N", 0.8333, 0.5, 0.1224], ["N", 0.0, 0.8333, 0.1224], ["N", 1.0, 0.3333, 0.1224], ["Ga", 0.1667, 0.6667, 0.1635], ["Ga", 0.3333, 1.0, 0.1635], ["Ga", 0.1667, 0.1667, 0.1635], ["Ga", 0.3333, 0.5, 0.1635], ["Ga", 0.5, 0.8333, 0.1635], ["Ga", 0.5, 0.3333, 0.1635], ["Ga", 0.6667, 0.6667, 0.1635], ["Ga", 0.8333, 1.0, 0.1635], ["Ga", 0.6667, 0.1667, 0.1635], ["Ga", 0.8333, 0.5, 0.1635], ["Ga", 0.0, 0.8333, 0.1635], ["Ga", 1.0, 0.3333, 0.1635], ["N", 0.0, 0.5, 0.1769], ["N", 0.1667, 0.8333, 0.1769], ["N", 0.0, 0.0, 0.1769], ["N", 0.1667, 0.3333, 0.1769], ["N", 0.3333, 0.6667, 0.1769], ["N", 0.3333, 0.1667, 0.1769], ["N", 0.5, 0.5, 0.1769], ["N", 0.6667, 0.8333, 0.1769], ["N", 0.5, 0.0, 0.1769], ["N", 0.6667, 0.3333, 0.1769], ["N", 0.8333, 0.6667, 0.1769], ["N", 0.8333, 0.1667, 0.1769], ["Ga", 0.0, 0.5, 0.218], ["Ga", 0.1667, 0.8333, 0.218], ["Ga", 0.0, 0.0, 0.218], ["Ga", 0.1667, 0.3333, 0.218], ["Ga", 0.3333, 0.6667, 0.218], ["Ga", 0.3333, 0.1667, 0.218], ["Ga", 0.5, 0.5, 0.218], ["Ga", 0.6667, 0.8333, 0.218], ["Ga", 0.5, 0.0, 0.218], ["Ga", 0.6667, 0.3333, 0.218], ["Ga", 0.8333, 0.6667, 0.218], ["Ga", 0.8333, 0.1667, 0.218], ["N", 0.1667, 0.6667, 0.2314], ["N", 0.3333, 1.0, 0.2314], ["N", 0.1667, 0.1667, 0.2314], ["N", 0.3333, 0.5, 0.2314], ["N", 0.5, 0.8333, 0.2314], ["N", 0.5, 0.3333, 0.2314], ["N", 0.6667, 0.6667, 0.2314], ["N", 0.8333, 1.0, 0.2314], ["N", 0.6667, 0.1667, 0.2314], ["N", 0.8333, 0.5, 0.2314], ["N", 0.0, 0.8333, 0.2314], ["N", 1.0, 0.3333, 0.2314], ["H", 0.3333, 1.0, 0.2528], ["H", 0.1667, 0.1667, 0.2528], ["H", 0.3333, 0.5, 0.2528], ["H", 0.5, 0.8333, 0.2528], ["H", 0.6667, 0.6667, 0.2528], ["H", 0.6667, 0.1667, 0.2528], ["H", 0.8333, 0.5, 0.2528], ["H", 0.0, 0.8333, 0.2528], ["H", 1.0, 0.3333, 0.2528], ["Mg", 0.6913, 0.5745, 0.9284], ["O", 0.7532, 0.8761, 0.7282], ["O", 0.4958, 0.522, 0.6259], ["Si", 0.0778, 0.1071, 0.8058], ["O", 0.0117, 0.0914, 0.7394], ["N", 0.7627, 0.313, 0.9206], ["O", 0.3208, 0.6936, 0.8648], ["Si", 0.18, 0.4931, 0.7089], ["Mg", 0.0837, 0.8283, 0.8148], ["Si", 0.1435, 0.0719, 0.942], ["O", 0.9972, 0.2025, 0.8021], ["Si", 0.4001, 0.4459, 0.8419], ["O", 0.6284, 0.3761, 0.7271], ["Si", 0.2032, 0.7317, 0.8749], ["N", 0.4592, 0.702, 0.763], ["N", 0.3181, 0.1511, 0.8772], ["O", 0.8617, 0.9859, 0.903], ["Mg", 0.8598, 0.3207, 0.8846], ["Mg", 0.3632, 0.9681, 0.7945], ["Mg", 0.7744, 0.435, 0.7549], ["Si", 0.5214, 0.8475, 0.6813], ["O", 0.2772, 0.1305, 0.9637], ["O", 0.0005, 0.0043, 0.9608], ["N", 0.6442, 0.2435, 0.6813], ["Mg", 0.352, 0.3188, 0.8998], ["Si", 0.8986, 0.6999, 0.6887], ["N", 0.8881, 0.197, 0.8554], ["O", 0.5122, 0.602, 0.8534], ["O", 0.2979, 0.2477, 0.7266], ["O", 0.6659, 0.8651, 0.9633], ["O", 0.347, 0.2398, 0.6297], ["Si", 0.741, 0.724, 0.7346], ["Si", 0.2831, 0.1358, 0.8432], ["Mg", 0.8398, 0.0151, 0.9424], ["Si", 0.1421, 0.2112, 0.7201], ["Si", 0.1205, 0.6784, 0.754], ["O", 0.1869, 0.7997, 0.7772], ["O", 0.7952, 0.273, 0.7644], ["N", 0.398, 0.7062, 0.624], ["Si", 0.9314, 0.5478, 0.8335], ["N", 0.6584, 0.9894, 0.7663], ["O", 0.8578, 0.8131, 0.6722], ["N", 0.2123, 0.6435, 0.7305], ["Mg", 0.003, 0.7669, 0.934], ["Si", 0.8491, 0.8266, 0.6379], ["N", 0.5067, 0.855, 0.7163], ["Mg", 0.141, 0.1594, 0.6499], ["Si", 0.3743, 0.3173, 0.7983], ["Mg", 0.8055, 0.7625, 0.8012], ["O", 0.6302, 0.1644, 0.8667], ["O", 0.2694, 0.9989, 0.8268], ["O", 0.2116, 0.802, 0.6265], ["N", 0.6956, 0.8104, 0.6251], ["Mg", 0.4488, 0.2516, 0.7458], ["Si", 0.5331, 0.6873, 0.6366], ["Mg", 0.3294, 0.9848, 0.9516], ["Si", 0.0253, 0.3698, 0.6504], ["O", 0.1495, 0.1971, 0.9213], ["Mg", 0.9958, 0.1109, 0.8755], ["N", 0.7296, 0.1543, 0.8141], ["N", 0.3571, 0.5561, 0.7094], ["O", 0.5628, 0.378, 0.9086], ["N", 0.1615, 0.962, 0.921], ["N", 0.456, 0.1023, 0.9189], ["N", 0.4282, 0.305, 0.833], ["Si", 0.6449, 0.3838, 0.693], ["Mg", 0.9275, 0.2173, 0.7458], ["Si", 0.4389, 0.5798, 0.9404], ["O", 0.5904, 0.2955, 0.9619], ["N", 0.3037, 0.4673, 0.9202], ["O", 0.0529, 0.7434, 0.682], ["O", 0.4832, 0.9627, 0.9658], ["N", 0.0927, 0.3369, 0.7223], ["Si", 0.3719, 0.8404, 0.6351], ["N", 0.2308, 0.1759, 0.7896], ["Mg", 0.1638, 0.6313, 0.9424], ["N", 0.1093, 0.3063, 0.6314], ["O", 0.1594, 0.3438, 0.9656], ["Si", 0.5932, 0.2647, 0.9284], ["Si", 0.9459, 0.6183, 0.8833], ["O", 0.6244, 0.3746, 0.6265], ["Mg", 0.9411, 0.9645, 0.7071], ["O", 0.4607, 0.8694, 0.8072], ["N", 0.8317, 0.4726, 0.8633], ["O", 0.9861, 0.4734, 0.9603], ["Si", 0.5231, 0.8561, 0.9506], ["Si", 0.6642, 0.9602, 0.7316], ["Mg", 0.3726, 0.5755, 0.8846], ["O", 0.7891, 0.5366, 0.6858], ["O", 0.8838, 0.2447, 0.6652], ["O", 0.8904, 0.7591, 0.7204], ["O", 0.3088, 0.8994, 0.8832], ["O", 0.9806, 0.9361, 0.8038], ["O", 0.9649, 0.4295, 0.8187], ["O", 0.3735, 0.8284, 0.6689], ["Si", 0.3033, 0.0318, 0.8995], ["Si", 0.708, 0.0976, 0.8484], ["O", 0.8863, 0.6347, 0.8123], ["Si", 0.552, 0.8353, 0.7849], ["O", 0.484, 0.9926, 0.6241], ["O", 0.8626, 0.6754, 0.9017], ["O", 0.2847, 0.3896, 0.8664], ["O", 0.3653, 0.4635, 0.8087], ["Mg", 0.5209, 0.0009, 0.8914], ["N", 0.0924, 0.6464, 0.9029], ["O", 0.5098, 0.517, 0.9612], ["O", 0.5011, 0.3898, 0.7763], ["O", 0.8683, 0.7, 0.6257], ["O", 0.7284, 0.6709, 0.7659], ["O", 0.0952, 0.1262, 0.6888], ["O", 0.1662, 0.794, 0.9618], ["N", 0.5147, 0.4236, 0.6763], ["O", 0.561, 0.6559, 0.9154], ["O", 0.5162, 0.1317, 0.7753], ["O", 0.1206, 0.1215, 0.841], ["Mg", 0.6033, 0.3291, 0.8669], ["O", 0.0124, 0.3363, 0.9189], ["O", 0.0001, 0.4817, 0.63], ["O", 0.5543, 0.8914, 0.9178], ["Si", 0.1517, 0.3413, 0.9327], ["O", 0.9604, 0.581, 0.7528], ["O", 0.6295, 0.7735, 0.8057], ["O", 0.9857, 0.9795, 0.6281], ["O", 0.6514, 0.9947, 0.67], ["Mg", 0.5237, 0.5774, 0.7781], ["Si", 0.8846, 0.3196, 0.9429], ["Si", 0.7306, 0.1601, 0.6818], ["N", 0.3842, 0.687, 0.9573], ["O", 0.7618, 0.1104, 0.7151], ["Mg", 0.1024, 0.652, 0.6558], ["Mg", 0.4932, 0.7665, 0.838], ["Si", 0.4955, 0.3781, 0.6416], ["Si", 0.9099, 0.2587, 0.8211], ["Si", 0.4953, 0.5585, 0.6927], ["O", 0.1176, 0.494, 0.6757], ["N", 0.5398, 0.7033, 0.6715], ["O", 0.6279, 0.9348, 0.8606], ["N", 0.0671, 0.6972, 0.8516], ["Mg", 0.6763, 0.8429, 0.8949], ["N", 0.8407, 0.1767, 0.9613], ["Si", 0.3905, 0.6947, 0.732], ["O", 0.8345, 0.6704, 0.9584], ["O", 0.6106, 0.6085, 0.7176], ["Si", 0.6669, 0.1401, 0.7802]]}, "definitions": "The barrier for holes is the channel's valence edge less the insulator's, and that for electrons is the insulator's conduction edge less the channel's. By our own rule, the glass's valence edge passes over one filled level for every 20 anions, which in oxides usually puts it 0.2 to 0.7 eV under the highest, and with nitrogen can put it further. Its conduction edge passes over up to as many empty levels that are spread over fewer than ten atoms.", "run_times": ["r²SCAN and HSE06 on the channel's crystal (4 atoms): 11 s on 16 vCPUs (Intel Xeon).", "melt, quench and vibrations of the glass with PET-MAD, 6 runs (127 atoms): 1,802 to 2,136 s each on 4 vCPUs (AMD EPYC, Intel Xeon).", "r²SCAN relaxation of the glass in the DFT code, 6 runs (127 atoms): 93 to 500 s each on 16 vCPUs (AMD EPYC, Intel Xeon).", "levels of the glass in the DFT code, once with HSE06 and twice with dielectric-dependent PBE0, 6 runs (127 atoms): 211 to 695 s each on 16 vCPUs (AMD EPYC, Intel Xeon).", "melt and quench of the insulator on the channel with PET-MAD, 10 runs (312 atoms): 674 to 1,185 s each on 16 vCPUs (AMD EPYC, Intel Xeon).", "r²SCAN relaxation of the stack in the DFT code, 10 runs (402 atoms): 386 to 932 s each on 16 vCPUs (AMD EPYC, Intel Xeon)."]}